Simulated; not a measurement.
{"formula": "Zr2Co21B6", "space_group": "Fm-3m", "property": "pair of antisites", "of": {"defect": "Co and Zr on each other's sites", "charge": 0}, "method": {"name": "r²SCAN supercell, relaxed in a fixed cell", "program": "dft", "known_error": "It wasn't checked against measurement; in our tests larger cells changed it by up to 0.52 eV, and may change it by more where the two atoms aren't neighbours or leave their sites."}, "notes": ["Two nearby atoms of unlike elements, from among B, Co and Zr, were exchanged in a ferromagnetic supercell of 116 atoms that repeats every 10.5 Å, and all atoms were relaxed in the fixed cell.", "An element's sites are numbered in the order in which the structure lists them.", "The remaining notes are on the crystal's structure and ground state.", "r²SCAN puts the magnetic metals Cr, Fe and Co too low in energy beside many of their compounds, so one that has been made can seem unstable, most of all where that element is among its competing phases.", "r²SCAN can give a metal moments that are too large, or that the real one lacks, and can choose the wrong order."], "structure": {"cell": {"a": 10.542}, "sites": [["Zr", "8c", 0.25, 0.25, 0.25], ["Co", "4a", 0, 0, 0], ["Co", "32f", 0.3865, 0.3865, 0.3865], ["Co", "48h", 0, 0.1717, 0.1717], ["B", "24e", 0.2704, 0, 0]], "relaxed_in": "r²SCAN", "starting_structure": "a measured one from the Crystallography Open Database"}, "values": {"energy_to_exchange_two_nearby_atoms_eV": 0.34}, "ground_state": {"method": "r²SCAN", "program": "dft", "energy_above_hull_meV_per_atom": 55, "magnetic_order": "ferromagnetic"}, "notes_on_the_results": {"notes": ["The cheapest pair is Co1–Zr (4.56 Å), whose exchange takes 0.34 eV.", "The mean distance to the atoms that were nearest to each site goes from 2.66 to 2.70 Å with Zr on Co1's site (12 Co and 6 B, which end at 2.65 to 2.81 Å) and from 2.49 to 2.32 Å with Co on Zr's site (4 Co).", "The exchanged atoms' moments: Co +2.2 μB, against +2.1 on its own site. Each is counted in a sphere whose size follows the atom's shortest bond, so part of a change can come from that. It changes the crystal's net moment by +1.22 μB.", "A learned potential (PET-OMat) gave DFT its first guesses, and found no other low minimum by pushing the atoms around this pair, leaving aside any in which it goes back. Also relaxed: B–Co2 (2.09 Å), 2.24 eV higher; B–Co2 (3.99 Å), 2.61 eV higher. Part of that comparison is only on the relaxation's coarser k-points. The calculation didn't finish for B–Co2 (4.56 Å), which might be lower. Further pairs were relaxed only with that potential, which puts Co3–Zr (2.88 Å), B–Co3 (2.09 Å), Co2–Zr (2.49 Å) and 2 more higher, though it can misrank them."]}, "run_times": {"this_property": ["Choice of a supercell, 2 runs: 1 to 2 s each on 16 vCPUs (AMD EPYC).", "The learned potential PET-OMat, relaxations of a supercell with an antisite pair, 2 runs (116 atoms): 59 s (2 defect positions) and 66 s (7 defect positions) on 16 vCPUs (AMD EPYC).", "r²SCAN relaxation in a fixed cell, 5 runs (116 atoms, 3×3×3 k-mesh, spin-polarised): from 4.7 min (4 steps) to 18 min (6 steps) on 16 vCPUs (AMD EPYC), summing to 55 min.", "r²SCAN single point, 7 runs (spin-polarised): from 39 s (29 atoms, 8×8×8 k-mesh) to 10 min (116 atoms, 128 k-points) on 16 vCPUs (AMD EPYC), summing to 40 min.", "r²SCAN single point (29 atoms, 108 k-points, spin-polarised): 26 s on 4 vCPUs (AMD EPYC).", "r²SCAN single point (116 atoms, 128 k-points, spin-polarised): 23 min on 32 vCPUs (Intel Xeon).", "r²SCAN relaxation in a fixed cell, unfinished (116 atoms, 3×3×3 k-mesh, spin-polarised): 10 h on 16 vCPUs (AMD EPYC).", "Together these used 198 vCPU-hours.", "Its runs, timed or not, include those on the perfect crystal."]}}